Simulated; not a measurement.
{"compound": "In(tBu)3", "formula": "C12H27In", "g_per_mol": 286.2, "ligands_with_charges_guessed_from_their_bond_lengths": {"tBu": "C[C-](C)C, bound by 1 C"}, "crystal": "The start is a measured structure (at 150 K, 2005, doi:10.1021/om050572y; COD 4061715). As it's used here, it's in P2_1/c and is made of molecules, with 4 C12H27In in a primitive cell.", "method": "Plane-wave PAW DFT in VASP 6.6.1, at 520 eV, without spin–orbit coupling. rev-vdW-DF2 relaxed the crystal, with its cell and in its starting symmetry unless a mode at Γ proved clearly unstable, and the free molecule. r²SCAN-D4, r²SCAN+rVV10 and, in all but the dearest crystals, PBE0-D4 are single points on those structures. The compound is taken to stay this crystal and to evaporate whole: melting, other crystal forms, the loss of a ligand and decomposition weren't calculated, so a value doesn't show that it can be sublimed. Each molecule is in a cube that keeps it over 9 Å from its images, with a dipole correction. The crystal's k-mesh is 2×2×1 for its energies, in a primitive cell of 9.3×10.7×14.3 Å, and repeats over at least 10.5 Å for its relaxation. PBE0's exact exchange is cut off at 7 Å in both phases. No larger or smaller molecule was tried in the vapour. Every method shares rev-vdW-DF2's harmonic vibrations. The crystal has no thermal expansion or disorder, which overstates the entropy of sublimation and the pressure. The gas is ideal, with one conformer and any mirror image. Above its melting point the real pressure is the liquid's, which is lower. The vibrations come from finite differences, of 0.007 Å in the gas and 0.007 Å in the crystal, in a cell of 320 atoms at one k-point, with Phonopy and no dipole–dipole correction. Imaginary modes count as real, and none as under 8 cm⁻¹. By our own approximation, each group that can turn has a weak further spring, so that its entropy tends to a free rotor's and doesn't grow without limit.", "known_errors": ["In a check against measurements, rev-vdW-DF2 met our marks for enthalpies and temperatures, but missed our mark for changes between like compounds. They're mostly halides, carbonyls, cyclopentadienyls and β-diketonates, with no amide or alkoxide. Some vibrations, single points and gases' shapes were redone after its first scores.", "On 69 measured crystals the enthalpy's mean error was 13% in rev-vdW-DF2, 13% in r²SCAN-D4, 19% in r²SCAN+rVV10 and 11% in PBE0-D4, with biases of +8%, +3%, +17% and +3%. Part of that is the measurements', as two of one compound differ by 13% on average, in the 39 that have several. In rev-vdW-DF2 the change between 92 like pairs was off by 14 kJ/mol (81% of its mean size), with the right sign in 40 of the 53 changes of 10 kJ/mol or more.", "On 29, the kelvins at which a measured pressure is reached were off by 8%, 12%, 8% and 12%, in that order of methods, and the pressures by a mean 1.0, 1.6, 1.0 and 1.7 powers of ten. For the 16 metal-organics, hypothetical packings included, log10 of the calculated pressure over the measured one averaged +1.2, +1.9, +0.1 and +2.4, and 9 M(acac)3's entropies of sublimation were 12 to 20% too high, which r²SCAN+rVV10's high enthalpies offset.", "Hypothetical packings were off by 24% in 25 enthalpies and 15% in 6 temperatures, in rev-vdW-DF2. The worst temperature, ZrBr4's, was off by -44%.", "A second DFT program, our DFT code, repeated 44 early crystals' static energies on the same structures. It differed by a mean 1.5% in r²SCAN+rVV10, but was always lower in rev-vdW-DF2: by 4 to 7% for compounds with carbon, and by up to 18% for halides.", "In small crystals, 680 eV (six tested) or finer grids (five) moved the static energies by 0.6% at most. Another 3 Å on the least vacuum and the mesh's least repeat (eleven) moved them by up to 0.3%, or 2% in SbI3. A larger cell for the vibrations moved six crystals' entropies by up to 1.6%, and their lowest optical modes by up to 7%, but in 39 whose first cell had forces of over 0.04 eV/Å it moved the entropy by up to 6%, and in 17 of those a low mode by 10 to 58%. ", "For a random 30 early molecules of over 35 atoms, a longer search of the gas's shapes, from another seed, gained at most 0.6 kJ/mol (0.3% of the static energy). "], "spin": {"net_unpaired_electrons": "0", "about": "No other spin of the crystal's own molecule was calculated."}, "sublimation": [{"change": "In(tBu)3, crystal → In(tBu)3, gas", "static_energy_kJ_per_mol": {"rev-vdW-DF2": 94.8, "r²SCAN-D4": 86.8, "r²SCAN+rVV10": 100.5, "PBE0-D4": 79.6, "range": "20.9 kJ/mol, 23% of their mean size"}, "enthalpy_at_298_K_kJ_per_mol": {"rev-vdW-DF2": 90.2, "r²SCAN-D4": 82.2, "r²SCAN+rVV10": 95.8, "PBE0-D4": 75.0, "range": "20.8 kJ/mol, 24% of their mean size"}, "entropy_at_298_K_and_1_bar_J_per_mol_K": 230, "zero_point_change_kJ_per_mol": -3.0}], "vapour_pressure_over_the_crystal": {"°C": [0, 25, 50, 100], "log10_Pa": {"r²SCAN-D4": [1.3, 2.6, 3.7, 5.5], "r²SCAN+rVV10": [-1.3, 0.2, 1.5, 3.6], "PBE0-D4": [2.7, 3.9, 4.9, 6.5]}, "K_at_which_it_is_133_Pa_(1_Torr)": {"rev-vdW-DF2": 317, "r²SCAN-D4": 289, "r²SCAN+rVV10": 337, "PBE0-D4": 264, "range": "73 K, 24% of their mean size"}}, "parts_of_the_first_static_energy_kJ_per_mol": {"parting_the_rigid_molecules_in_rev-vdW-DF2": 98.1, "their_relaxing_in_the_gas_in_rev-vdW-DF2": -3.2, "the_D4_term_of_r²SCAN-D4": 57.4, "the_D4_term_of_PBE0-D4": 93.7}, "in_rev-vdW-DF2": {"mean_bonds_Å": {"measured": {"In–C": 2.222}, "relaxed_crystal": {"In–C": 2.258}, "gas": {"In–C": 2.249}}, "crystal": {"density_g_per_cm3": 1.377, "short_contacts_between_molecules_Å": {"H···H": 2.18, "C···H": 2.81, "C···C": 3.55, "In···C": 3.3}, "lowest_optical_modes_at_Γ_cm-1": "28 29 30 34 35 37 38 39 43 43 47 47", "space_group": "P2_1/c", "hall_symbol": "-P 2ybc", "cell_Å_and_degrees": [14.314, 9.263, 10.741, 90.0, 104.245, 90.0], "fractional_sites": "In 0.7547 0.1631 0.7282; C 0.6498 0.3929 0.5287; C 0.5376 0.2112 0.5855; C 0.6075 0.4082 0.7392; C 0.8912 0.4299 0.8102; C 0.8612 0.2852 0.9921; C 0.9759 0.1950 0.8692; C 0.6568 0.8677 0.7438; C 0.8367 0.8571 0.8069; C 0.7492 0.8727 0.5749; C 0.6271 0.3040 0.6378; C 0.8815 0.2769 0.8586; C 0.7493 0.9207 0.7112; H 0.7133 0.4634 0.5617; H 0.5876 0.4640 0.4858; H 0.6622 0.3241 0.4502; H 0.5150 0.1527 0.6627; H 0.5489 0.1305 0.5150; H 0.4758 0.2798 0.5362; H 0.5865 0.3511 0.8183; H 0.6700 0.4775 0.7812; H 0.5468 0.4813 0.6952; H 0.9098 0.4312 0.7165; H 0.9500 0.4883 0.8789; H 0.8250 0.4943 0.8009; H 0.8555 0.1770 0.0325; H 0.9210 0.3429 0.0595; H 0.7940 0.3457 0.9893; H 0.9743 0.0863 0.9104; H 0.0366 0.2546 0.9330; H 0.9936 0.1831 0.7755; H 0.5914 0.9105 0.6775; H 0.6540 0.8959 0.8425; H 0.6528 0.7479 0.7367; H 0.9053 0.8890 0.7855; H 0.8395 0.8892 0.9068; H 0.8334 0.7373 0.8037; H 0.8153 0.9048 0.5468; H 0.7450 0.7528 0.5686; H 0.6867 0.9150 0.5023"}, "gas": {"In(tBu)3": {"search": "The learned potential OrbMol-v2 relaxed 24 shaken starts, with any groups turned, and no other isomer tried. DFT relaxed the shape that it has in the crystal's start, and the potential's lowest. They ended within 0.3 kJ/mol.", "ligand_atoms_at_bonding_distance": "In has 3 C", "dipole_D": 0.15, "symmetry_within_0.3_Å_with_its_nearly_free_rotors_taken_as_round": {"symmetry_number": 6}, "lowest_modes_cm-1": "9 29 44 54 80 82 133 140 151 189 197 199", "structure_Å": "In -0.036 -0.004 0.042; C 0.523 2.468 -1.803; C 2.343 2.050 -0.145; C 2.069 0.523 -2.107; C -2.905 0.732 -0.795; C -1.766 -0.818 -2.398; C -2.677 -1.697 -0.244; C 0.950 0.252 2.968; C 2.015 -1.609 1.674; C -0.307 -1.871 2.564; C 1.330 1.389 -1.080; C -2.006 -0.502 -0.920; C 0.700 -0.885 1.974; H -0.208 2.044 -2.510; H 1.202 3.123 -2.391; H -0.025 3.120 -1.102; H 2.964 1.313 0.389; H 1.859 2.692 0.609; H 3.033 2.697 -0.728; H 2.679 -0.264 -1.630; H 1.382 0.036 -2.819; H 2.764 1.150 -2.705; H -3.114 0.992 0.257; H -3.886 0.538 -1.279; H -2.472 1.619 -1.285; H -1.124 -1.704 -2.538; H -2.732 -1.037 -2.902; H -1.302 0.023 -2.939; H -3.647 -1.918 -0.738; H -2.889 -1.511 0.821; H -2.066 -2.612 -0.308; H 0.026 0.800 3.217; H 1.688 0.981 2.598; H 1.346 -0.159 3.922; H 1.881 -2.446 0.968; H 2.783 -0.935 1.260; H 2.433 -2.042 2.609; H -0.515 -2.714 1.887; H 0.091 -2.299 3.509; H -1.269 -1.390 2.806"}}}, "doubts": ["Some of these results are doubtful; see the notes after them."], "notes_on_the_results": {"doubts": ["Free In(tBu)3 has 1 mode under 15 cm⁻¹ in size. Unless it's only a group's turning, such a mode swings too far in the harmonic model, and each may overstate the pressure two to four times."]}, "run_times": ["r²SCAN single point on a molecule, to choose its spin, in VASP (40 atoms): 52 s on 16 vCPUs (AMD EPYC).", "rev-vdW-DF2 relaxation of a crystal and its cell in VASP (160 atoms): 661 s on 16 vCPUs (AMD EPYC).", "rev-vdW-DF2 force constants of a crystal by finite differences in VASP, 12 runs (320 atoms): 1,954 to 4,316 s each on 32 vCPUs (AMD EPYC, Intel Xeon).", "phonons and free energies from the force constants, in Phonopy (160 atoms): 7 s on 4 vCPUs (AMD EPYC).", "single points on a crystal, up to r²SCAN+rVV10, in VASP (160 atoms): 435 s on 16 vCPUs (AMD EPYC).", "single points on a crystal, up to PBE0, in VASP (160 atoms): 1,279 s on 16 vCPUs (Intel Xeon).", "rev-vdW-DF2 single point on a molecule in its crystal's shape, in VASP (40 atoms): 100 s on 16 vCPUs (AMD EPYC).", "a search of a molecule's shapes, with the learned potential OrbMol-v2 (40 atoms): 88 s on 8 vCPUs (AMD EPYC).", "rev-vdW-DF2 relaxation of a molecule in VASP, 2 runs (40 atoms): 265 to 598 s each on 16 vCPUs (AMD EPYC, Intel Xeon).", "rev-vdW-DF2 force constants of a molecule by finite differences in VASP, 6 runs (40 atoms): 1,455 to 3,821 s each on 16 vCPUs (AMD EPYC, Intel Xeon).", "single points on a molecule, up to r²SCAN+rVV10, in VASP (40 atoms): 376 s on 16 vCPUs (AMD EPYC).", "single points on a molecule, up to PBE0, in VASP (40 atoms): 128 s on 16 vCPUs (AMD EPYC)."]}